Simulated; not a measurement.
{"formula": "Hf6NiRu5", "space_group": "Immm", "property": "orbital make-up of the electronic states", "method": {"name": "r²SCAN, with Löwdin's projections of the states", "program": "our DFT code", "known_error": "In our tests on 61 crystals, our DFT code and VASP agreed within 0.05 eV on a centre and 1 point on a share nine times in ten, but another choice of orbitals often changes a share by 10 to 60% of itself, and typically moves a centre by 0.1 eV, or by 0.3 for an early metal's d and 0.7 for a metal's p."}, "notes": ["Our DFT code projects the states on free atoms' orbitals, made orthogonal by Löwdin's method, and our own script averages over energy, so counts and shares are approximate.", "A shell's centre is the mean energy of the middle 80% of its filled states, over all its element's atoms, and its marks are the means around their 10% and 90% points. Its count includes its share of the bonds, so a formally empty shell has one too.", "Energies are from the Fermi level, and states are counted down to −12 eV, or −17 for Hf 5d. A shell may have gaps between its marks, so its centre is a mean and needn't be a level. Weight in a distant band can pull a mark far out, and the centre too.", "Densities of states are of both spins, and are converged to about 5%, except beside narrow peaks and in dips. Those at the Fermi level are averaged over about 0.1 eV, so beside a steep edge they take in its tail.", "The rest of the states lies in shells that aren't named, such as most elements' outer s, or in no orbital, as between the atoms. Most metals' empty p shells aren't projected on, so their neighbours' counts and shares take in part of that weight.", "These states are calculated without spin–orbit coupling, which would split Hf 5d.", "The remaining notes are on the crystal's structure and ground state.", "r²SCAN can give a metal moments that are too large, or that the real one lacks, and can choose the wrong order."], "structure": {"cell": {"a": 4.559, "b": 6.445, "c": 13.682}, "sites": [["Hf", "4g", 0, 0.2489, 0], ["Hf", "8l", 0, 0.2507, 0.3339], ["Ni", "2b", 0, 0.5, 0.5], ["Ru", "2c", 0.5, 0.5, 0], ["Ru", "4i", 0, 0, 0.1664], ["Ru", "4j", 0.5, 0, 0.3336]], "relaxed_in": "r²SCAN", "starting_structure": "a calculated one from the Alexandria database"}, "values": {"filled_shells": {"Hf 5d": {"electrons_per_atom": 2.9, "centre_eV": -3.07, "lower_mark_eV": -4.8, "upper_mark_eV": -1.0}, "Ni 3d": {"electrons_per_atom": 8.7, "centre_eV": -2.74, "lower_mark_eV": -4.0, "upper_mark_eV": -1.5}, "Ru 4d": {"electrons_per_atom": 7.4, "centre_eV": -2.95, "lower_mark_eV": -4.5, "upper_mark_eV": -1.7}}, "states_at_the_fermi_level_per_eV_per_atom": 0.23, "mean_states_per_eV_per_atom_in_ranges_from_the_fermi_level": {"−1.5 to 0 eV": 0.38, "−0.3 to 0 eV": 0.28, "0 to 0.3 eV": 0.43, "0 to 1.5 eV": 0.79}, "shares_at_the_fermi_level_percent": {"Hf 5d": 46, "Ru 4d": 23, "Ni 3d": 13, "the rest": 18}, "states_at_the_fermi_level_per_eV_per_atom_of_its_element": {"Hf 5d": 0.21, "Ni 3d": 0.35, "Ru 4d": 0.13}}, "ground_state": {"method": "r²SCAN", "program": "our DFT code", "energy_above_hull_meV_per_atom": 43, "magnetic_order": "antiferromagnetic"}, "notes_on_the_results": {"notes": ["Within 1.5 eV of the Fermi level the density of states, per eV and atom and averaged over about 0.1 eV, is highest (1.18) at +1.05 eV. Within 1.5 eV of the Fermi level it is lowest (0.22) at −0.05 eV."]}, "run_times": {"this_property": ["Our DFT code, r²SCAN single point with density of states (24 atoms, 180 k-points, 900-point k-mesh for the density of states, spin-polarised): 7.2 min on 16 vCPUs (Intel Xeon)."]}}